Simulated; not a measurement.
{"formula": "InGeTe2", "space_group": "R-3m", "property": "surface energy and work function", "of": {"face": "(0 0 0 1)", "termination": "half a plane of Ge, with Te at 1.67 Å beneath it as cut"}, "method": {"name": "r²SCAN+rVV10 on a slab", "program": "dft", "known_error": "In our r²SCAN tests, work functions were 0.2 eV too low on average and up to 0.7 (37 faces of 16 crystals), and five elements' mean surface energies within 21% of measurement; compounds' are untested."}, "notes": ["The surface stress is rough: in our test on one face of a metal, it went from 0.8 to 1.9 N/m with the mesh and the thickness.", "The cut leaves half of one plane on each side, and a face that ends in a whole plane can have very different values.", "The cut breaks 18.9 Ge–Te (2.98 Å) bonds per nm², for the two new faces together.", "The slab is bare and stoichiometric. A learned potential (PET-OMat) chose its cut and starting positions, from which r²SCAN+rVV10 relaxed it. A reconstruction may have been missed, and no other thickness was tried.", "The values leave out spin–orbit coupling."], "structure": {"cell": {"a": 4.283, "c": 21.024}, "sites": [["In", "3a", 0, 0, 0], ["Ge", "3b", 0, 0, 0.5], ["Te", "6c", 0, 0, 0.2459]], "relaxed_in": "r²SCAN+rVV10", "starting_structure": "a calculated one from the Materials Project", "slab": {"atoms": 16, "thickness_A": 14.0, "surface_cell": {"a": 4.28, "b": 7.42, "gamma": 90.0}}}, "values": {"surface_energy_J_per_m2": 0.41, "work_function_eV": 4.47, "tensile_surface_stress_averaged_over_directions_N_per_m": 0.3, "outer_atoms_move_out_from_slab_middle_A": {"Ge": -0.21}}, "ground_state": {"method": "r²SCAN+rVV10", "program": "dft", "energy_above_hull_meV_per_atom": 91, "magnetic_order": "none"}, "notes_on_the_results": {"notes": ["Another cut of this face gives 0.4 J/m²."]}, "run_times": {"this_property": ["The learned potential PET-OMat, first guess at the structure, which DFT may not use (4 atoms): 8 s on 4 vCPUs (AMD EPYC).", "The learned potential PET-OMat, screening and relaxations of candidate slabs, 3 runs (at most 112 atoms): from 28 s (1 face) to 3.0 min (13 faces) on 16 vCPUs (AMD EPYC), summing to 4.1 min.", "r²SCAN+rVV10 relaxation in a fixed cell (20 atoms, 45 k-points, cell with vacuum, 5 steps): 3.4 min on 4 vCPUs (Intel Xeon Platinum 8488C).", "r²SCAN+rVV10 relaxation in a fixed cell, 3 runs (16 atoms, 45 k-points, cell with vacuum): from 15 s (5 steps) to 55 s (6 steps) on 16 vCPUs, summing to 2.0 min.", "r²SCAN+rVV10 single point (20 atoms, 91 k-points, cell with vacuum): 3 s on one H100 GPU.", "r²SCAN+rVV10 single point, 4 runs: from 14 s to 35 s (both of those: 16 atoms, 104 k-points, cell with vacuum) on 16 vCPUs (AMD EPYC), summing to 85 s.", "r²SCAN+rVV10 single point (4 atoms, 1,872 k-points): 43 s on 4 vCPUs (Intel Xeon).", "r²SCAN+rVV10 single point, 3 runs: from 52 s (8 atoms, 936 k-points) to 2.6 min (32 atoms, 52 k-points, cell with vacuum) on 4 vCPUs, summing to 4.4 min.", "r²SCAN+rVV10 single point, 2 runs: 37 s (8 atoms, 1,008 k-points) and 46 s (32 atoms, 56 k-points, cell with vacuum) on 16 vCPUs (AMD EPYC).", "r²SCAN+rVV10 single point with band energies (16 atoms, 104 k-points, bands at 26 k-points, cell with vacuum): 18 s on 16 vCPUs (AMD EPYC).", "r²SCAN+rVV10 relaxation in a fixed cell, 2 runs (32 atoms, cell with vacuum): 36 s (25 k-points, 5 steps) and 61 s (27 k-points, 6 steps) on 16 vCPUs (AMD EPYC).", "Together these used 3.5 vCPU-hours and 3 s of an H100.", "These runs were for 6 cuts of its faces together."]}}